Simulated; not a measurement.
{"formula": "LaAgSnSe3", "space_group": "P2_1/m", "property": "electric field gradients and quadrupole couplings", "method": {"name": "r²SCAN+rVV10", "program": "dft", "known_error": "In our tests on 74 crystals, 83 quadrupole couplings of various elements lay typically 10% from the measured ones, and within 25% four times in five, though small ones can be far off."}, "notes": ["The gradients are for atoms at rest. Vzz is the tensor's principal value of largest size. A coupling is the size of eQVzz/h, for the isotope's tabulated quadrupole moment Q (Stone, IAEA, INDC(NDS)-0833, 2021). A site's number counts its element's sites in the structure's order.", "Spin–orbit coupling is left out, which can move the gradients at and beside Sn. In our tests it moved some heavy elements' by next to nothing, and Bi's in Bi₂Se₃ by over half.", "The remaining notes are on the crystal's structure and ground state.", "r²SCAN+rVV10 puts Cu's and Ag's filled d levels too high, so such a compound's gap is typically 0.6 to 1.1 eV too narrow, and can close."], "caution": "Some of these results are doubtful; see the notes after them.", "structure": {"cell": {"a": 8.651, "b": 4.12, "c": 9.221, "beta": 102.32}, "sites": [["Ag", "2e", 0.0921, 0.25, 0.0822], ["La", "2e", 0.1768, 0.25, 0.7271], ["Sn", "2e", 0.663, 0.25, 0.6589], ["Se", "2e", 0.0909, 0.25, 0.3749], ["Se", "2e", 0.5882, 0.25, 0.3481], ["Se", "2e", 0.7578, 0.25, 0.0211]], "relaxed_in": "r²SCAN+rVV10", "starting_structure": "a calculated one from the Alexandria database"}, "values": {"sites": {"Ag": {"Vzz_1e21_V_per_m2": 3.24, "asymmetry": 0.59}, "La": {"Vzz_1e21_V_per_m2": -6.15, "asymmetry": 0.89, "Vzz_axis": "along b", "isotope": "139La", "quadrupole_coupling_size_MHz": 30.6, "highest_NQR_line_MHz": 6.0}, "Sn": {"Vzz_1e21_V_per_m2": -8.16, "asymmetry": 0.05}, "Se1": {"Vzz_1e21_V_per_m2": 6.97, "asymmetry": 0.31}, "Se2": {"Vzz_1e21_V_per_m2": -1.5, "asymmetry": 0.61}, "Se3": {"Vzz_1e21_V_per_m2": 10.7, "asymmetry": 0.63}}}, "ground_state": {"method": "r²SCAN+rVV10", "program": "dft", "energy_above_hull_meV_per_atom": 82, "magnetic_order": "none"}, "notes_on_the_results": {"notes": ["Where the asymmetry is near 1, Vzz's sign and axis say little."]}, "run_times": {"this_property": ["r²SCAN+rVV10 single point with electric field gradients (12 atoms, 120 k-points): 15 s on 16 vCPUs (AMD EPYC)."]}}